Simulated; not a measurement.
{"series": "Si adatoms on faces of Ir", "what_changes": "the face", "about": "These values are gathered from the members' own records, and the series may have further members that aren't given here. A pair of members is compared in the methods that have both. The methods disagree on it if two put it in opposite orders, each by more than any stated margin, and it's otherwise too close to tell if one is within that margin. Signs are counted likewise. A percentage is null where the mean size is within the margin. Agreement between methods doesn't show that they're right.", "quantities": [{"quantity": "barrier for hopping, in the easiest direction, in eV", "methods_and_checks": ["Plane-wave PAW in the DFT code. Sites and paths were searched on a learned potential that was corrected to each member's first method, and were converged in every semilocal one, while any hybrid's values are single points. A barrier for hopping is the highest saddle on the lowest route that was found from the adatom's lowest site to a copy of it, less that site's energy. On flat faces, mostly of metals, r²SCAN+rVV10's barriers have a median error of 26% against 87 measurements, which misses our mark of 20%."], "members": [{"member": "Ir(100)", "r²SCAN+rVV10": 1.326, "PBEsol": 1.318, "RPBE": 1.177}, {"member": "Ir(110)", "note": "Its own record lists a doubt.", "PBEsol": 0.346, "r²SCAN+rVV10": 0.313, "RPBE": 0.285}, {"member": "Ir(111)", "r²SCAN+rVV10": 0.35, "PBEsol": 0.331, "RPBE": 0.306}], "agreement": {"margin": 0.02, "all methods": {"on_each_member's_sign": {"agree": 3, "disagree": 0}, "on_each_pair's_order": {"agree": 2, "disagree": 0, "too_close_to_tell": 1}}, "PBEsol against r²SCAN+rVV10": {"on_each_member's_sign": {"agree": 3, "disagree": 0}, "on_each_pair's_order": {"agree": 2, "disagree": 0, "too_close_to_tell": 1}, "mean_difference": 0.002, "mean_absolute_difference_as_percent_of_the_mean_size": 3.0, "mean_absolute_difference_in_changes_between_members_as_percent_of_their_mean_size": 5.1}, "RPBE against r²SCAN+rVV10": {"on_each_member's_sign": {"agree": 3, "disagree": 0}, "on_each_pair's_order": {"agree": 3, "disagree": 0}, "mean_difference": -0.0737, "mean_absolute_difference_as_percent_of_the_mean_size": 11.1, "mean_absolute_difference_in_changes_between_members_as_percent_of_their_mean_size": 11.9}}}, {"quantity": "adsorption energy, in eV", "methods_and_checks": ["Plane-wave PAW in the DFT code. Sites and paths were searched on a learned potential that was corrected to each member's first method, and were converged in every semilocal one, while any hybrid's values are single points. An adsorption energy is from the clean slab and the free atom, and is negative where the atom binds. Against 26 measured adsorption energies of metal atoms, nearly all on metals, r²SCAN+rVV10's median error is 26% (0.53 eV; always guessing the measured median gives 15%), and it binds too strongly in 21. That misses our mark of 10%."], "members": [{"member": "Ir(100)", "r²SCAN+rVV10": -7.297, "PBEsol": -7.358, "RPBE": -6.367}, {"member": "Ir(110)", "note": "Its own record lists a doubt.", "PBEsol": -7.151, "r²SCAN+rVV10": -6.963, "RPBE": -6.091}, {"member": "Ir(111)", "r²SCAN+rVV10": -6.069, "PBEsol": -6.16, "RPBE": -5.303}], "agreement": {"margin": 0.02, "all methods": {"on_each_member's_sign": {"agree": 3, "disagree": 0}, "on_each_pair's_order": {"agree": 3, "disagree": 0}}, "PBEsol against r²SCAN+rVV10": {"on_each_member's_sign": {"agree": 3, "disagree": 0}, "on_each_pair's_order": {"agree": 3, "disagree": 0}, "mean_difference": -0.113, "mean_absolute_difference_as_percent_of_the_mean_size": 1.7, "mean_absolute_difference_in_changes_between_members_as_percent_of_their_mean_size": 10.3}, "RPBE against r²SCAN+rVV10": {"on_each_member's_sign": {"agree": 3, "disagree": 0}, "on_each_pair's_order": {"agree": 3, "disagree": 0}, "mean_difference": 0.856, "mean_absolute_difference_as_percent_of_the_mean_size": 12.6, "mean_absolute_difference_in_changes_between_members_as_percent_of_their_mean_size": 13.4}}}]}